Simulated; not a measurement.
{"formula": "MnPdZn2", "space_group": "I4/mmm", "property": "relaxed structure and formation energy", "method": {"name": "r²SCAN", "program": "dft", "known_error": "On magnetic metals in our tests, it missed measured formation enthalpies by 0.08 eV per atom and volumes by 2% on average. Its competing phases and elements may have used any of our builds. Put on one zero, their energies agreed within 0.13 meV per atom in nine of ten, but about one magnetic run in fifty ended in another state."}, "notes": ["A learned potential took the relaxation's first steps, and DFT finished it. No distortion of lower symmetry was looked for, except any that an order of spins or orbitals brings, so the crystal may be unstable against one.", "The hull is built from a list of measured and predicted phases of these elements, in the same method. Most of those were relaxed by a learned potential and then loosely by DFT, which in a few left the potential's cell as it was.", "In our tests the cohesive energies of 22 transition metals missed by 0.4 eV per atom on average, and a compound carries its elements' errors in proportion.", "The states at the Fermi level are averaged over about 0.1 eV.", "The formation energy is relative to antiferromagnetic δ-Mn (lower in r²SCAN than its usual form), fcc Pd (ferromagnetic in r²SCAN, unlike the real metal; the moments lower that metal by about 10 meV per Pd atom) and hcp Zn.", "Our list of phases has no other structure of this formula, so none was compared.", "r²SCAN can give a metal moments that are too large, or that the real one lacks, and can choose the wrong order."], "caution": "Some of these results are doubtful; see the notes after them.", "structure": {"cell": {"a": 3.867, "c": 7.594}, "sites": [["Mn", "2a", 0, 0, 0], ["Pd", "2b", 0, 0, 0.5], ["Zn", "4d", 0, 0.5, 0.25]], "relaxed_in": "r²SCAN", "before_relaxation": {"source": "a calculated one from the Open Quantum Materials Database", "space_group": "I4/mmm", "cell": {"a": 3.867, "c": 7.572}, "sites": [["Mn", "2a", 0, 0, 0], ["Pd", "2b", 0, 0, 0.5], ["Zn", "4d", 0, 0.5, 0.25]]}}, "values": {"formation_energy_eV_per_atom": -0.372, "energy_above_hull_meV_per_atom": 0, "cohesive_energy_eV_per_atom": 2.94, "band_gap_eV": 0.0, "states_at_fermi_level_per_eV_per_atom": 0.32, "unenhanced_sommerfeld_coefficient_mJ_per_K2_per_mol_of_atoms": 0.76, "density_g_per_cm3": 8.54, "volume_Å3_per_atom": 14.19, "magnetic_order": "antiferromagnetic", "kind_of_order_is_decided_in_this_method": true, "net_moment_μB_per_formula_unit": 0.0, "dimensions_of_bonding": 3, "is_polar": false, "nearest_neighbours_Å": {"Mn–Zn": 2.71, "Pd–Zn": 2.71}, "neighbours": {"Mn": "8 Zn at 2.71 Å and 4 Pd at 2.73 Å [cuboctahedron]", "Pd": "8 Zn at 2.71 Å and 4 Mn at 2.73 Å [cuboctahedron]", "Zn": "4 Mn at 2.71 Å, 4 Pd at 2.71 Å and 4 Zn at 2.73 Å [cuboctahedron]"}, "shortest_distances_of_other_pairs_Å": {"Mn–Mn": 3.87, "Pd–Pd": 3.87}, "lowest_mixture_of_other_formulas": [{"formula": "PdZn3", "space_group": "I4/mmm", "share_of_atoms": 0.5, "formation_energy_eV_per_atom": -0.376, "structure_is_from": "the Materials Project"}, {"formula": "Mn4PdZn", "space_group": "P4/mmm", "share_of_atoms": 0.375, "formation_energy_eV_per_atom": -0.253, "structure_is_from": "our own calculations"}, {"formula": "PdZn", "space_group": "P4/mmm", "share_of_atoms": 0.125, "formation_energy_eV_per_atom": -0.596, "structure_is_from": "the Materials Project"}], "energy_above_that_mixture_meV_per_atom": -14}, "notes_on_the_results": {"notes": ["In its magnetic order, a distortion strains the crystal by up to 1.9% and shifts atoms by up to 0.03 Å, which is averaged out in the structure that is given."]}, "run_times": {"relaxation_and_ground_state": ["The learned potential PET-OMat, first guess at the structure, which DFT may not use (4 atoms): 12 s on 4 vCPUs (AMD EPYC).", "r²SCAN single point, 13 runs (spin-polarised): from 4 s (4 atoms, 144 k-points) to 22 s (16 atoms, 200 k-points, light settings) on 4 vCPUs, summing to 1.9 min.", "r²SCAN single point, 7 runs (spin-polarised): from 8 s (8 atoms, 500 k-points, light settings) to 46 s (8 atoms, 2,304 k-points) on 16 vCPUs, summing to 2.9 min.", "r²SCAN relaxation (4 atoms, 800 k-points, spin-polarised, 5 steps): 9 s on 4 vCPUs (AMD EPYC).", "r²SCAN relaxation, 7 runs (spin-polarised): from 6 s (8 atoms, 384 k-points, 2 steps) to 64 s (4 atoms, 3,888 k-points, 10 steps) on 16 vCPUs, summing to 3.1 min.", "r²SCAN single point with band energies (16 atoms, 1,152 k-points, bands at 166 k-points, spin-polarised): 55 s on 16 vCPUs (AMD EPYC).", "Together these used 2.0 vCPU-hours."]}}